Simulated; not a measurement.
{"formula": "Bi", "space_group": "R-3m", "property": "Seebeck coefficient against doping and temperature", "of": {"carriers": "electrons"}, "method": {"name": "Boltzmann equation at a constant relaxation time, on r²SCAN's bands with spin–orbit coupling and without rVV10", "program": "The DFT code and BoltzTraP2 26.3.1", "known_error": "In our tests on six undoped semimetals at 300 K, it had the wrong sign in four, and missed the measured coefficients by 9 to 177 μV/K. In later tests with the DFT code on ScAs and WSi₂, whose bands overlap by over 1 eV, it had the right signs, and missed their small coefficients by up to 7 μV/K. In our tests on 18 doped crystals with gaps under 1 eV in r²SCAN, it missed 76 measured coefficients by 24 μV/K in the median, and nine in ten by under 100."}, "notes": ["BoltzTraP2 interpolated the bands from 724 k-points that symmetry leaves distinct, and misses further points near the edges by about 3 meV.", "Each mass is that of one parabolic band with as many electrons and the same conductivity or Seebeck coefficient. Those are of the electrons alone, and count the undoped crystal's own among them.", "The values without an axis are for grains of all orientations side by side.", "While one sign of carrier conducts, the coefficient depends on how the relaxation time changes with energy, and not on its length. The second set of values has scattering in proportion to the density of states, which in doped crystals missed measurements by more, nearly always falling short, and sometimes had the wrong sign. Among undoped semimetals it had the measured sign in CoSi, NbP, NbAs, TaAs and ScAs, but on r²SCAN's bands not in Fe₂VAl.", "Doping only moves the Fermi level in the static crystal's bands, which is crude at 10²¹ per cm³. Phonon drag and polarons are left out, and whether the crystal can be so doped or so heated isn't calculated."], "caution": "Some of these results are doubtful; see the notes after them.", "values": {"net_doping_per_cm3": [1e+18, 1e+19, 1e+20, 1e+21], "seebeck_coefficient_microvolt_per_K": {"300 K": [-82, -89, -43, -43], "600 K": [-36, -56, -86, -93], "900 K": [-13, -24, -96, -133]}, "seebeck_coefficient_with_scattering_by_density_of_states_microvolt_per_K": {"300 K": [-76, -48, 10, 22], "600 K": [-59, -51, 2, 32], "900 K": [-44, -41, -16, 29]}, "seebeck_coefficient_by_axis_microvolt_per_K": {"a": {"300 K": [-72, -90, -43, -43], "600 K": [-25, -48, -86, -92], "900 K": [0, -11, -90, -130]}, "c": {"300 K": [-108, -88, -42, -42], "600 K": [-66, -78, -86, -95], "900 K": [-53, -62, -112, -140]}}, "conductivity_over_relaxation_time_1e18_per_ohm_m_s": {"300 K": [4.9, 7.3, 27, 110], "600 K": [11, 12, 25, 110], "900 K": [20, 21, 27, 110]}, "conductivity_over_relaxation_time_by_axis_1e18_per_ohm_m_s": {"a": {"300 K": [5.3, 7.7, 29, 120], "600 K": [12, 13, 28, 120], "900 K": [23, 23, 30, 120]}, "c": {"300 K": [4.0, 6.4, 21, 87], "600 K": [8.5, 9.2, 20, 87], "900 K": [15, 15, 21, 88]}}, "undoped_seebeck_coefficient_microvolt_per_K": {"300 K": -78, "600 K": -33, "900 K": -12}, "undoped_seebeck_coefficient_with_scattering_by_density_of_states_microvolt_per_K": {"300 K": -79, "600 K": -60, "900 K": -44}, "undoped_seebeck_coefficient_by_axis_microvolt_per_K": {"a": {"300 K": -67, "600 K": -22, "900 K": 2}, "c": {"300 K": -108, "600 K": -65, "900 K": -52}}, "undoped_conductivity_over_relaxation_time_1e18_per_ohm_m_s": {"300 K": 4.7, "600 K": 11, "900 K": 20}, "undoped_conductivity_over_relaxation_time_by_axis_1e18_per_ohm_m_s": {"a": {"300 K": 5.1, "600 K": 12, "900 K": 23}, "c": {"300 K": 3.8, "600 K": 8.4, "900 K": 15}}, "undoped_carriers_of_each_sign_per_cm3": {"300 K": 5.5e+18, "600 K": 2.2e+19, "900 K": 6e+19}, "fermi_level_above_the_conduction_band_bottom_eV": {"300 K": [0.04, 0.07, 0.23, 0.52], "600 K": [0.07, 0.08, 0.2, 0.49], "900 K": [0.1, 0.11, 0.18, 0.45]}, "conductivity_mass_in_electron_masses": {"300 K": [0.041, 0.048, 0.11, 0.26], "600 K": [0.073, 0.076, 0.12, 0.26], "900 K": [0.12, 0.12, 0.14, 0.26]}, "seebeck_mass_in_electron_masses": {"300 K": [0.18, 0.2, 0.31, 1.4], "600 K": [0.25, 0.26, 0.35, 1.6], "900 K": [0.4, 0.41, 0.5, 1.7]}, "highest_power_factor_over_relaxation_time_1e10_W_per_m_K2_s": {"300 K": 20, "600 K": 93, "900 K": 190}, "doping_at_that_power_factor_per_cm3": {"300 K": 1e+21, "600 K": 1e+21, "900 K": 1e+21}, "seebeck_coefficient_at_that_power_factor_microvolt_per_K": {"300 K": -43, "600 K": -93, "900 K": -133}, "overlap_of_these_bands_eV": 0.07}, "structure": {"cell": {"a": 4.52, "c": 12.042}, "sites": [["Bi", "6c", 0, 0, 0.2336]], "relaxed_in": "r²SCAN+rVV10", "starting_structure": "a measured one from the Crystallography Open Database"}, "ground_state": {"method": "r²SCAN+rVV10", "program": "dft", "energy_above_hull_meV_per_atom": 0, "magnetic_order": "none"}, "notes_on_the_results": {"notes": ["The undoped crystal's own electrons and holes change the coefficient by 10 μV/K or more up to 10¹⁹ per cm³ at 300 K, up to 10¹⁹ at 600 K and up to 10²⁰ at 900 K, and the second set's often at heavier doping and lower temperature too. Those values hang on the overlap, and on giving electrons and holes the same relaxation time. r²SCAN can close a real gap. HSE06 gives these bands no gap.", "The bands have an overlap of 0.07 eV, against an overlap of 0.32 eV without spin–orbit coupling. A narrow gap or an overlap can change much with the method, and these results with it.", "Within 0.3 eV of their bottom, the conduction bands have minima at the zone-boundary point k = (0.5, 0, 0.5) (3 valleys). Here k is in the reciprocal axes of the conventional cell. Valleys with a barrier of under 15 meV between them count as one.", "If the real crystal has a gap, even HSE06 may leave it too narrow or closed, since the structure was relaxed without one, which can move the bonds that set it.", "The undoped values hang on the overlap, and the coefficient above all on the assumption that electrons and holes have the same relaxation time.", "The highest power factor is sought among the dopings of 10¹⁷ to 10²¹ per cm³ that give the coefficient the carriers' own sign, and leave the Fermi level within 0.5 eV of the overlap. At 300, 600 and 900 K it is still rising at one of those limits. At 300 and 600 K its coefficient is under 100 μV/K in size, so the carriers' own conduction of heat would leave a poor thermoelectric."]}, "run_times": {"this_property": ["r²SCAN single point, 3 runs (2 atoms): from 3 s (5×5×5 k-mesh) to 13 s (15×15×15 k-mesh) on 4 vCPUs, summing to 21 s.", "r²SCAN single point with band energies, 4 runs (2 atoms, 9×9×9 k-mesh): from 5 s (bands at 87 k-points) to 11 s (bands at 1,077 k-points) on 4 vCPUs (Intel Xeon), summing to 30 s.", "r²SCAN+SOC single point with band energies (2 atoms, 9×9×9 k-mesh, bands at 65 k-points): 15 s on 4 vCPUs (Intel Xeon).", "r²SCAN+SOC single point with band energies, 3 runs (2 atoms, 9×9×9 k-mesh): from 5 s (bands at 228 k-points) to 9 s (bands at 259 k-points) on 16 vCPUs (AMD EPYC), summing to 22 s.", "BoltzTraP2, band interpolation and Boltzmann transport (2 atoms, 4 bands, 724 irreducible k-points): 45 s on 4 vCPUs (AMD EPYC).", "BoltzTraP2, band interpolation and search for valleys (2 atoms, 4 bands, 724 irreducible k-points): 40 s on 4 vCPUs (AMD EPYC).", "Together these used 16 vCPU-minutes."]}}